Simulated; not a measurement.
{"formula": "C22H18Cl2N2Pd", "space_group": "P-1", "property": "refractive index and optical absorption", "method": {"name": "r²SCAN+rVV10 by independent particles, moved to HSE06's gap, without excitons, local fields, phonons or spin–orbit coupling", "program": "dft", "known_error": "In our tests on three crystals of molecules or rare-gas atoms the refractive index was 6 to 9% too high, partly because their relaxed cells are denser than the measured ones."}, "notes": ["If this gap lies between the filled and the empty d levels of Pd, excitations within that shell can absorb light far below it.", "The onsets rest on HSE06's gap, which is too narrow in such crystals, and leave out excitons, which lower a real edge and so take back much of that error, or reverse it. In our two tests, that gap lay 0.3 and 0.4 eV above the measured edge of absorption.", "Coordinates of k are in the reciprocal axes of the conventional cell.", "The remaining notes are on the crystal's structure and ground state.", "In a crystal of molecules, the gap in r²SCAN+rVV10 was typically 35 to 45% narrower than by G₀W₀ in our tests."], "caution": "Some of these results are doubtful; see the notes after them.", "structure": {"cell": {"a": 6.888, "b": 7.898, "c": 9.614, "alpha": 77.65, "beta": 88.48, "gamma": 68.79}, "sites": [["N", "2i", 0.1531, 0.7226, 0.0226], ["H", "2i", 0.0651, 0.7571, 0.8127], ["H", "2i", 0.1699, 0.4808, 0.4147], ["H", "2i", 0.1706, 0.6167, 0.6218], ["H", "2i", 0.2145, 0.4136, 0.8169], ["H", "2i", 0.2608, 0.8989, 0.5972], ["H", "2i", 0.3671, 0.8974, 0.1557], ["H", "2i", 0.3714, 0.0314, 0.3644], ["H", "2i", 0.3959, 0.196, 0.0411], ["H", "2i", 0.4215, 0.3249, 0.2518], ["Pd", "1a", 0, 0, 0], ["C", "2i", 0.144, 0.6543, 0.9074], ["C", "2i", 0.2136, 0.6018, 0.4034], ["C", "2i", 0.2134, 0.6792, 0.52], ["C", "2i", 0.2273, 0.4663, 0.91], ["C", "2i", 0.2497, 0.6064, 0.1458], ["C", "2i", 0.2618, 0.6837, 0.2701], ["C", "2i", 0.2658, 0.8361, 0.5065], ["C", "2i", 0.3262, 0.3442, 0.0358], ["C", "2i", 0.32, 0.8383, 0.2573], ["C", "2i", 0.3233, 0.9129, 0.3752], ["C", "2i", 0.3382, 0.4151, 0.1536], ["Cl", "2i", 0.2343, 0.0513, 0.8333]], "relaxed_in": "r²SCAN+rVV10", "starting_structure": "a measured one from the Crystallography Open Database"}, "values": {"refractive_index_at_long_wavelengths": 1.83, "electronic_permittivity": 3.35, "refractive_index_at_589_nm": 1.88, "refractive_index_at_589_nm_by_polarisation": {"nearly perpendicular to the bc plane": 1.67, "at 35° from b": 1.93, "at 23° from c": 2.04}, "birefringence_at_long_wavelengths": 0.324, "birefringence_at_589_nm": 0.366, "abbe_number": 21, "onset_of_direct_absorption_at_1_per_μm_eV": 4.08, "onset_above_band_gap_eV": 0.23, "onset_of_direct_absorption_at_10_per_μm_eV": 4.69, "direct_absorption_at_589_nm_per_μm": 0, "efficiency_of_an_ideal_solar_cell_0.5_μm_thick_by_direct_absorption_percent": 0.1}, "ground_state": {"method": "r²SCAN+rVV10", "program": "dft", "energy_above_hull_meV_per_atom": 206, "magnetic_order": "none"}, "notes_on_the_results": {"notes": ["Every transition is moved up by 1.19 eV, which makes the least direct gap 3.85 eV, as in HSE06. That is also its band gap.", "The transition across r²SCAN+rVV10's least direct gap, at the zone-boundary point k = (0.5, 0, −0.5), is forbidden or nearly so: its Kane energy 2|p|²/m is under 0.01 eV. The first transition at that point whose mean Kane energy is 1 eV or more lies 1.51 eV higher.", "Some polarisation reaches 1 per μm at 3.86 eV, and at 4.62 eV all of them do, a spread of 0.77 eV. The first polarisation lies at 30° from a and the last at 12° from a, 38° apart. In between, the strongest absorption falls back to 0.14 per μm, at 4.00 eV.", "Up to 11 eV, the mean ε₂, smoothed by 0.1 eV, has 5 peaks, of which the lowest in energy and the most prominent are 4.5 at 5.1 eV, 4.8 at 5.8 eV, 4.9 at 6.4 eV and 1.3 at 7.9 eV.", "Spin–orbit coupling, which is left out, narrows the band gap by 0.06 eV, and may move the onsets by as much."]}, "run_times": {"this_property": ["HSE06 single point with band energies (45 atoms, 24 k-points, bands at 6 k-points): 19 s on 32 vCPUs (AMD EPYC).", "r²SCAN+rVV10 single point with independent-particle optics (45 atoms, 48 k-points, 192 bands, k·p interpolation between the k-points): 30 s on 16 vCPUs (AMD EPYC).", "r²SCAN+rVV10 single point with independent-particle optics (45 atoms, 48 k-points, 1 k-point for the optics, 70 empty bands): 61 s on 16 vCPUs (Intel Xeon).", "Together these used 34 vCPU-minutes."]}}